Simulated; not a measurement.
{"formula": "CaNiAs2O7", "space_group": "P2_1/c", "property": "band gap", "method": {"name": "HSE06, without phonons or spin–orbit coupling", "program": "dft", "known_error": "In our tests on 44 magnetic insulators of 3d metals, HSE06 missed the measured gap, mostly an edge of absorption, by 0.7 eV on average, and was usually too wide."}, "notes": ["Excitations within a partly filled d shell can absorb light far below this gap.", "Coordinates of k are in the reciprocal axes of the conventional cell.", "The remaining notes are on the crystal's structure and ground state.", "r²SCAN+U can choose the wrong magnetic order, or give one to a crystal that really has none."], "structure": {"cell": {"a": 7.338, "b": 8.93, "c": 9.3, "beta": 110.66}, "sites": [["Ca", "4e", 0.2438, 0.0636, 0.055], ["Ni", "4e", 0.3033, 0.0575, 0.6942], ["As", "4e", 0.0849, 0.7383, 0.7732], ["As", "4e", 0.4858, 0.6995, 0.0508], ["O", "4e", 0.0767, 0.6393, 0.6189], ["O", "4e", 0.1265, 0.2331, 0.6965], ["O", "4e", 0.1673, 0.5852, 0.2911], ["O", "4e", 0.2517, 0.6434, 0.9338], ["O", "4e", 0.3565, 0.1882, 0.5414], ["O", "4e", 0.4818, 0.083, 0.3028], ["O", "4e", 0.4965, 0.6191, 0.6003]], "relaxed_in": "r²SCAN+U (U = 2.4 eV on Ni)", "starting_structure": "a calculated one from the Materials Project"}, "values": {"band_gap_eV": 4.78, "gap_type": "indirect", "valence_top_at": "zone-boundary point k = (0.5, 0.5, −0.5)", "conduction_bottom_at": "Γ", "least_direct_gap_eV": 4.83, "least_direct_gap_at": "Γ", "sizes_of_the_largest_moments_within_atomic_spheres_μB": {"Ni": 1.71}}, "ground_state": {"method": "r²SCAN+U", "program": "dft", "energy_above_hull_meV_per_atom": 19, "band_gap_eV": 3.65, "magnetic_order": "antiferromagnetic"}, "run_times": {"this_property": ["HSE06 single point with band energies (44 atoms, 12 k-points, bands at 6 k-points, spin-polarised): 2.2 min on 32 vCPUs (Intel Xeon)."]}}